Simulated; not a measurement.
{"material": "amorphous Ga₅₇In₄₃ oxide", "nominal_atomic_percent": {"Ga": 22.8, "In": 17.2, "O": 60.0}, "how_its_cells_were_made": "The learned potential PET-MAD-S 1.6 cooled 6 melts of about 100 atoms (starting temperature 3200 to 3700 K) at 71 to 81 K/ps, with its pressure corrected to DFT's, to 45% of their starting temperature, and then to 300 K in a few ps. VASP, in r²SCAN+rVV10 without spin, then relaxed each glass's atoms and volume at 0 K. Springs kept the hot anions from pairing. So fast a quench leaves more disorder than a real glass has, and the composition may really crystallise or unmix.", "cell": "Number 2 of 6. One cell's values scatter about the glass's.", "atoms_in_the_cell": {"Ga": 23, "In": 17, "O": 60}, "structure": {"method": "A learned potential's quench, last relaxed in r²SCAN+rVV10 by our DFT code.", "cubic_cell_side_angstrom": 10.751, "positions_angstrom": {"Ga": [[0.51, 0.3, 5.2], [7.2, 9.39, 2.8], [5.66, 1.76, 9.72], [3.04, 4.31, 3.02], [0.06, 3.2, 6.94], [2.75, 0.5, 7.89], [4.91, 9.61, 0.3], [7.7, 4.23, 6.02], [9.97, 7.36, 0.15], [6.9, 7.08, 10.62], [6.17, 4.41, 8.5], [0.31, 7.7, 5.0], [7.93, 2.85, 1.28], [0.91, 4.6, 0.48], [9.15, 5.05, 8.93], [1.71, 9.08, 10.3], [6.79, 6.99, 5.31], [10.26, 2.36, 10.11], [1.23, 6.55, 2.6], [10.47, 0.25, 7.79], [2.81, 2.42, 5.23], [9.12, 8.0, 8.05], [5.66, 4.46, 0.8]], "In": [[8.38, 9.74, 5.74], [8.5, 5.93, 2.93], [10.5, 9.75, 2.38], [8.24, 10.24, 10.38], [0.62, 2.36, 2.67], [2.62, 1.28, 0.38], [8.4, 1.61, 3.85], [3.45, 9.11, 5.63], [1.38, 6.56, 7.6], [3.73, 6.55, 9.87], [4.16, 5.83, 5.84], [2.82, 9.9, 2.69], [4.95, 1.86, 2.88], [5.92, 8.95, 7.91], [2.99, 3.78, 8.59], [4.86, 7.25, 2.67], [5.94, 1.35, 6.38]], "O": [[5.16, 7.78, 6.27], [1.03, 4.48, 7.77], [9.94, 4.17, 10.33], [7.0, 10.55, 7.16], [0.01, 1.96, 8.4], [6.15, 2.56, 8.11], [5.4, 6.33, 0.78], [3.2, 8.86, 0.7], [9.95, 6.71, 9.14], [7.41, 5.53, 9.35], [4.35, 8.97, 3.73], [6.09, 10.73, 10.04], [4.44, 3.68, 1.94], [6.03, 8.77, 1.51], [1.27, 8.41, 2.95], [2.37, 4.93, 10.24], [8.42, 6.99, 1.03], [2.1, 7.73, 9.15], [6.93, 1.68, 2.36], [9.61, 0.65, 6.19], [7.3, 4.58, 1.81], [2.26, 10.63, 4.63], [3.83, 2.0, 9.63], [7.51, 7.82, 3.74], [10.5, 6.41, 3.75], [0.52, 6.37, 0.91], [9.36, 3.04, 2.51], [1.33, 0.3, 1.71], [2.99, 2.21, 7.14], [7.74, 7.97, 6.75], [4.19, 10.28, 7.25], [6.16, 5.0, 6.76], [8.57, 9.91, 1.68], [3.05, 6.19, 2.67], [8.12, 5.62, 4.97], [0.82, 2.37, 5.45], [4.24, 0.42, 1.47], [9.1, 4.07, 7.32], [9.52, 9.77, 8.66], [7.25, 10.57, 4.23], [8.83, 1.49, 0.01], [2.66, 2.33, 3.27], [1.24, 4.41, 2.36], [2.13, 7.41, 5.66], [10.32, 0.79, 3.59], [7.72, 8.35, 9.51], [1.01, 2.62, 0.42], [6.54, 2.99, 10.73], [4.58, 1.68, 4.91], [10.44, 7.47, 6.77], [3.14, 4.28, 4.91], [5.48, 6.07, 4.25], [1.28, 10.5, 6.98], [5.14, 8.13, 9.66], [2.02, 10.75, 9.55], [7.42, 2.57, 5.39], [3.4, 5.74, 7.75], [10.74, 9.02, 0.26], [10.2, 9.29, 4.68], [4.83, 4.66, 9.68]]}}, "density": {"method": "The volume that VASP's r²SCAN+rVV10 gave after the learned potential's quench.", "known_error": "It was 4% from the measured density (root mean square) in 45 oxide glasses and dense films.", "g_per_cm3": 6.03}, "thermal_conductivity": {"method": "Calculated by the harmonic theory of Allen and Feldman, in r²SCAN+rVV10 without spin, by our plane-wave PAW DFT code. That relaxed the cell's atoms again at its volume, to 0.003 eV/Å, and found its force constants by perturbation theory, at 500 eV and Γ. They were interpolated to 4×4×4 wavevectors, with the long-ranged forces of the Born charges. A mode's diffusivity sums its couplings to the others by the heat flux, and we gave that sum's delta function a Gaussian's standard deviation of 1 meV, which is four spacings of the lower half of the modes. The modes have Bose–Einstein statistics, and the structure is frozen at every temperature. Anharmonicity, the long free paths of sound waves, any electrons' heat and a film's interfaces are left out.", "known_error": "It usually reads low, and it failed its check on films. For about 55 bulk oxide glasses at room temperature, it gave a median 0.8 of the measured value, and 0.65 to 1.1 for eight in ten. About a quarter of those were measured as diffusivities, which we multiplied by our own heat capacities. For 19 oxide and nitride films the median was 0.8 too, but that range was 0.5 to 1.6, and it predicted the changes between one laboratory's films no better than assuming none. In–Zn and In–Ga–Zn oxides read 0.45 to 0.75, and no oxide of Hf or Zr could be checked. Other temperatures are nearly unchecked, and the cold values can be much lower still, as Si₃N₄'s was at 100 K.", "at_300_k_w_per_m_k": 0.828, "along_x_y_and_z_at_300_k_w_per_m_k": [0.837, 0.817, 0.831], "by_temperature_w_per_m_k": {"100 K": 0.457, "150 K": 0.607, "200 K": 0.709, "250 K": 0.779, "300 K": 0.828, "400 K": 0.888, "500 K": 0.92, "600 K": 0.94}}, "dielectric_response": {"method": "Perturbation theory in r²SCAN+rVV10 by our DFT code, on a shifted 2×2×2 mesh, with the ions' part from the harmonic modes at Γ. One soft mode can dominate that part in a cell.", "known_error": "These weren't themselves checked against measurements. In 356 oxide cells both constants were a median 2% above those of a method in VASP, whose static constant erred by about 25% against measured oxides. That one was 1.6 to 1.8 times too high for five of nine films with much La or Zr, and only 0.4 to 0.6 of the four highest measured constants, those of Nb₂O₅, SrTa₂O₆, LaLuO₃ and a bismuth borate.", "electronic_dielectric_constant": 4.0, "static_dielectric_constant": 14.9, "mean_born_charges_e": {"Ga": 2.98, "In": 3.26, "O": -2.07}}, "run_times": ["r²SCAN+rVV10 relaxation, perturbation theory with a field and Allen–Feldman sums in our DFT code (100 atoms): 629 s on 16 vCPUs (AMD EPYC)."]}